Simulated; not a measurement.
{"material": "amorphous SiO₂/largely crystalline HfO₂ with an oxide layer of 75% Nd and 25% Mo", "family": "dipole layers between amorphous silica and largely crystalline hafnia", "design": {"dopant": "Nd", "codopant": "Mo", "share": 25}, "added_cations_1e14_per_cm2": {"Mo": 1.81, "Nd": 5.44}, "method": "Learned potentials made this structure. NEP89 quenched the two films, and PET-MAD relaxed them, and then, with every mass set to 25 u, melted the middle of the stack at 5000 K, held it at 3200 K for 4.5 ps, cooled it to 1400 K in 9 ps and then to 100 K, and relaxed it. r²SCAN in our DFT code at 500 eV (PAW, Γ point, dipole correction) then relaxed it for up to 12 steps, towards 0.12 eV/Å. Atoms tagged 0 stayed where the potentials put them, and those tagged 2 moved as one body. The undoped stacks' and crystalline oxides' values were calculated beforehand in our DFT code, with the same PAW files. A threshold shift is the vacuum step of a blank, which is the same stack with a layer of HfO₂, less this stack's. The learned potential is poor for open 4f shells, so it melted La in place of Nd, and only the DFT relaxation tells the two apart. There Nd is trivalent, with its 4f electrons held in the core, so their levels are left out of the gap.", "check_against_measurements": "This method missed its check: for six elements, differences between mean shifts were 0.32 V off, where 0.25 was allowed and predicting no change gives 0.44. That supports a large change's direction, and not its size. The other quantities are unchecked. No measured shift was compared for Mo. No measured shift was compared for Nd.", "limits": "There is no silicon channel, gate metal or fixed charge, and the layer was put at the interface by hand. The potentials have no explicit long-range electrostatics. PET-MAD's energies favour large dipoles more than r²SCAN's do, so it probably exaggerates differences between layers. The slab's free faces can set its gap. The melt's height is fixed by an assumed volume for each oxide, which the added thickness mostly repeats.", "note": "This is one small glass. Its step scatters from glass to glass by 0.6 to 1.2 V, depending on the layer, so only the mean of many is a prediction. A state's shares are as our DFT code divides it among the atoms, and another division would give other shares.", "caution": "Some of these results are doubtful; see the notes after them.", "zero_of_the_shifts": "The blank only adds HfO₂ to HfO₂, which should shift nothing, yet its vacuum step lies 0.26 ± 0.05 V from that of the stack with no layer, for an unknown cause. So the zero of these shifts is unsure by about that much, and those from the blank were mostly more negative than the measured ones.", "threshold_shift_of_all_cells_V": {"mean": -0.444, "standard_error": 0.076, "cells": 126, "mean_from_the_stack_with_no_layer": -0.181}, "r2SCAN": {"vacuum_step_hafnia_less_silica_eV": -1.284, "slab_gap_eV": 2.072, "highest_filled_state_shares": {"Si": 0.04, "O": 0.95, "Hf": 0.0, "Mo": 0.0, "Nd": 0.0}, "lowest_empty_state_shares": {"Si": 0.01, "O": 0.39, "Hf": 0.01, "Mo": 0.57, "Nd": 0.03}, "threshold_shift_V": -0.691, "largest_force_left_eV_per_angstrom": 1.158, "dopants": {"Mo": {"effective_coordination_number": 3.95, "oxygen_bond_angstrom": 1.782, "share_of_its_oxygens_on_Si": 0.12, "share_of_its_oxygens_on_Hf": 0.38}, "Nd": {"effective_coordination_number": 4.92, "oxygen_bond_angstrom": 2.37, "share_of_its_oxygens_on_Si": 0.38, "share_of_its_oxygens_on_Hf": 0.62}}, "Si_O_Si_bridges": 42, "oxygens_on_one_Si": 13, "O_O_bonds": 0}, "structure_from_the_learned_potentials": {"cell_angstrom": [10.5, 10.5, 30.0], "elements": "Si Si O O O Si O Si Si O O Si O O Si O O O O O O Si O O Si Si Si Si O O O Si O O O O Si O Si O O O O O Si O O O Si O O Si O Si O O Si O O O Si O Si O O O O O Si O Si O O O O Hf O Hf O Hf O O Hf O Hf Hf O O Hf O O O Hf O Hf O Hf O O O Hf O Hf O Hf Hf O Hf O O O O O O O O O O O O Hf O O O O Hf Hf O O Hf O O O Hf Hf Hf O Hf O O Hf O O O Mo O O Nd Nd Nd O O Nd O Mo O O Nd O O O O O Nd O O O", "tags": "01101100010001111011011010111101100111011111110010010011101000001100010021211111222212222112121221111122111221211121212122121212122221222111221111111111111111111111111", "positions_angstrom": [[5.265, 9.789, 6.417], [7.496, 5.818, 9.49], [1.505, 6.7, 12.618], [4.364, 3.748, 6.822], [8.529, 5.183, 10.579], [1.138, 5.175, 12.972], [2.082, 4.79, 7.472], [4.171, 7.804, 8.43], [0.012, 1.104, 7.144], [3.577, 10.087, 18.862], [4.382, 6.175, 8.15], [0.307, 8.926, 6.152], [2.952, 1.602, 7.627], [8.456, 0.354, 11.364], [0.425, 4.655, 16.108], [9.57, 2.635, 10.575], [5.349, 5.91, 16.172], [5.263, 8.869, 7.794], [3.775, 2.022, 12.574], [6.213, 1.324, 13.031], [6.665, 4.502, 8.942], [3.33, 9.565, 10.858], [1.813, 2.921, 9.373], [0.81, 10.486, 6.255], [1.588, 7.311, 16.137], [8.231, 9.89, 6.389], [1.917, 8.238, 13.294], [4.703, 0.743, 13.002], [3.888, 3.475, 14.895], [0.471, 6.225, 16.635], [0.596, 0.721, 8.642], [6.842, 2.734, 12.51], [0.232, 4.626, 11.756], [3.448, 6.298, 5.781], [4.139, 8.991, 5.491], [4.625, 10.134, 11.731], [0.863, 0.747, 13.904], [6.68, 2.7, 10.901], [2.056, 1.378, 8.96], [2.234, 8.803, 11.705], [9.056, 8.356, 9.96], [1.098, 7.827, 14.706], [6.514, 6.84, 10.328], [9.79, 8.801, 16.921], [9.831, 4.231, 10.482], [8.429, 2.566, 12.904], [1.498, 8.148, 5.361], [10.365, 4.466, 8.948], [9.301, 1.635, 11.83], [6.758, 9.815, 5.73], [2.825, 8.132, 7.572], [5.772, 3.494, 9.827], [8.307, 6.558, 8.242], [2.994, 7.885, 5.964], [4.042, 8.298, 9.977], [1.74, 9.906, 13.756], [3.008, 2.951, 13.667], [8.932, 0.849, 6.781], [9.546, 3.873, 16.496], [9.318, 9.075, 5.463], [3.603, 5.219, 7.042], [0.397, 2.699, 7.033], [4.455, 2.186, 7.428], [5.073, 0.924, 6.591], [4.611, 4.314, 10.56], [2.55, 4.312, 12.871], [5.297, 2.321, 8.827], [10.45, 8.149, 7.57], [1.056, 3.74, 8.142], [2.812, 0.308, 9.941], [9.045, 8.014, 8.4], [8.076, 9.159, 7.822], [2.141, 5.66, 24.579], [3.76, 7.418, 18.892], [9.137, 5.66, 24.576], [9.271, 8.52, 19.406], [4.35, 0.162, 14.418], [3.972, 5.964, 20.393], [1.759, 3.956, 16.788], [7.458, 0.63, 20.491], [9.13, 2.851, 24.635], [2.136, 0.41, 24.585], [0.388, 1.702, 24.213], [0.392, 0.448, 22.63], [9.161, 3.434, 19.24], [9.143, 9.539, 23.116], [9.142, 0.412, 24.587], [0.387, 3.175, 22.827], [3.889, 6.95, 24.211], [5.63, 1.723, 20.083], [5.827, 3.566, 16.698], [5.638, 8.1, 24.638], [7.265, 5.68, 20.514], [5.634, 0.41, 24.572], [2.146, 8.508, 19.261], [7.396, 0.443, 22.629], [2.14, 4.288, 23.108], [9.168, 4.482, 21.007], [2.124, 4.501, 20.883], [2.294, 1.856, 20.374], [5.82, 2.178, 18.093], [5.657, 9.857, 20.931], [9.134, 4.286, 23.11], [7.375, 5.696, 22.629], [0.43, 5.96, 20.552], [3.928, 0.595, 20.546], [7.851, 1.958, 18.395], [5.632, 4.29, 23.112], [2.141, 2.852, 24.636], [8.971, 6.994, 20.64], [2.139, 8.102, 24.637], [0.307, 9.985, 19.01], [2.117, 9.831, 20.973], [7.862, 7.312, 18.096], [7.393, 8.421, 22.826], [9.129, 1.833, 20.644], [5.634, 5.658, 24.59], [9.176, 9.789, 21.026], [3.877, 0.441, 22.624], [2.97, 6.332, 15.872], [5.639, 9.532, 23.108], [5.631, 2.85, 24.636], [2.2, 7.05, 20.794], [3.89, 8.417, 22.819], [7.762, 9.88, 18.933], [3.884, 1.701, 24.205], [2.041, 3.435, 19.044], [3.886, 3.164, 22.811], [5.569, 4.607, 21.022], [7.388, 6.95, 24.213], [0.392, 8.421, 22.816], [0.393, 5.698, 22.624], [7.381, 3.17, 22.817], [0.464, 0.798, 20.499], [0.392, 6.954, 24.207], [2.14, 9.538, 23.11], [3.893, 5.694, 22.628], [3.87, 4.381, 16.681], [7.58, 4.583, 18.895], [5.836, 7.01, 20.205], [7.384, 1.704, 24.207], [9.144, 8.1, 24.639], [3.594, 4.818, 18.724], [7.273, 8.97, 15.921], [4.638, 7.261, 15.138], [3.647, 2.468, 17.811], [1.892, 1.968, 14.347], [7.416, 4.43, 15.34], [7.187, 9.407, 10.425], [4.846, 5.962, 11.913], [5.911, 7.031, 13.92], [0.526, 4.786, 14.442], [5.646, 8.696, 18.552], [5.54, 0.503, 17.251], [8.407, 7.807, 16.437], [6.319, 4.114, 13.17], [3.508, 7.771, 13.711], [3.38, 0.326, 16.397], [4.731, 8.635, 16.179], [0.339, 4.633, 19.029], [0.335, 2.099, 18.722], [10.326, 0.668, 15.121], [0.425, 7.411, 19.096], [9.545, 0.728, 17.152], [0.206, 1.207, 12.498], [2.023, 8.541, 17.096], [8.466, 6.496, 15.243]]}, "structure_after_r2SCAN": {"cell_angstrom": [10.5, 10.5, 30.0], "elements": "Si Si O O O Si O Si Si O O Si O O Si O O O O O O Si O O Si Si Si Si O O O Si O O O O Si O Si O O O O O Si O O O Si O O Si O Si O O Si O O O Si O Si O O O O O Si O Si O O O O Hf O Hf O Hf O O Hf O Hf Hf O O Hf O O O Hf O Hf O Hf O O O Hf O Hf O Hf Hf O Hf O O O O O O O O O O O O Hf O O O O Hf Hf O O Hf O O O Hf Hf Hf O Hf O O Hf O O O Mo O O Nd Nd Nd O O Nd O Mo O O Nd O O O O O Nd O O O", "tags": "01101100010001111011011010111101100111011111110010010011101000001100010021211111222212222112121221111122111221211121212122121212122221222111221111111111111111111111111", "positions_angstrom": [[5.265, 9.789, 6.417], [7.516, 5.794, 9.488], [1.305, 6.777, 12.393], [4.364, 3.748, 6.822], [8.551, 5.178, 10.586], [1.096, 5.252, 12.825], [2.082, 4.79, 7.472], [4.171, 7.804, 8.43], [0.012, 1.104, 7.144], [3.648, 10.458, 18.506], [4.382, 6.175, 8.15], [0.307, 8.926, 6.152], [2.952, 1.602, 7.627], [8.398, 0.329, 11.392], [0.512, 5.037, 15.936], [9.435, 2.62, 10.465], [5.307, 6.101, 14.695], [5.263, 8.869, 7.794], [3.737, 2.025, 12.505], [6.142, 1.352, 13.098], [6.665, 4.502, 8.942], [3.369, 9.567, 10.734], [1.809, 2.921, 9.374], [0.81, 10.486, 6.255], [1.759, 7.641, 15.915], [8.231, 9.89, 6.389], [1.864, 8.296, 12.974], [4.662, 0.721, 12.901], [3.915, 3.383, 14.834], [0.623, 6.583, 16.438], [0.596, 0.721, 8.642], [6.863, 2.696, 12.545], [0.267, 4.484, 11.692], [3.448, 6.298, 5.781], [4.139, 8.991, 5.491], [4.639, 10.177, 11.603], [0.836, 0.777, 13.679], [6.636, 2.723, 10.953], [2.056, 1.378, 8.96], [2.165, 8.796, 11.397], [9.062, 8.297, 9.975], [1.192, 8.003, 14.466], [6.532, 6.726, 10.432], [9.828, 9.014, 16.756], [9.806, 4.183, 10.437], [8.445, 2.511, 12.884], [1.498, 8.148, 5.361], [10.365, 4.466, 8.948], [9.261, 1.62, 11.732], [6.758, 9.815, 5.73], [2.825, 8.132, 7.572], [5.766, 3.49, 9.827], [8.307, 6.558, 8.242], [2.994, 7.885, 5.964], [4.144, 8.313, 9.958], [1.671, 9.972, 13.356], [2.989, 2.976, 13.589], [8.932, 0.849, 6.781], [9.66, 4.311, 16.457], [9.318, 9.075, 5.463], [3.603, 5.219, 7.042], [0.397, 2.699, 7.033], [4.455, 2.186, 7.428], [5.073, 0.924, 6.591], [4.616, 4.32, 10.572], [2.54, 4.415, 12.901], [5.297, 2.321, 8.827], [10.45, 8.149, 7.57], [1.056, 3.74, 8.142], [2.869, 0.34, 9.883], [9.045, 8.014, 8.4], [8.076, 9.159, 7.822], [2.189, 5.991, 24.177], [3.809, 7.784, 18.572], [9.184, 5.99, 24.174], [9.308, 8.856, 18.976], [4.209, -0.103, 14.178], [4.012, 6.296, 20.004], [1.865, 4.275, 16.461], [7.478, 0.909, 20.158], [9.177, 3.181, 24.233], [2.183, 0.74, 24.183], [0.435, 2.032, 23.811], [0.439, 0.778, 22.228], [9.238, 3.853, 18.62], [9.191, 9.87, 22.714], [9.189, 0.742, 24.185], [0.434, 3.505, 22.425], [3.936, 7.28, 23.81], [5.78, 2.048, 19.6], [5.742, 4.299, 16.577], [5.686, 8.43, 24.237], [7.312, 5.988, 20.109], [5.682, 0.74, 24.17], [2.209, 8.865, 18.95], [7.444, 0.773, 22.227], [2.187, 4.618, 22.706], [9.213, 4.777, 20.566], [2.204, 4.84, 20.502], [2.305, 2.209, 20.061], [5.843, 2.591, 17.645], [5.682, 10.217, 20.524], [9.182, 4.616, 22.708], [7.422, 6.027, 22.227], [0.478, 6.281, 20.168], [3.962, 1.024, 20.145], [7.899, 2.602, 17.397], [5.679, 4.62, 22.71], [2.189, 3.182, 24.234], [8.969, 7.315, 20.164], [2.186, 8.432, 24.235], [0.343, 10.34, 18.649], [2.177, 10.211, 20.588], [7.623, 7.788, 17.566], [7.441, 8.751, 22.425], [9.053, 2.15, 19.942], [5.682, 5.988, 24.188], [9.19, 10.104, 20.63], [3.924, 0.771, 22.222], [3.152, 6.767, 15.741], [5.687, 9.862, 22.706], [5.679, 3.18, 24.234], [2.254, 7.384, 20.453], [3.937, 8.747, 22.417], [7.836, 10.334, 18.484], [3.931, 2.031, 23.803], [2.136, 3.754, 18.663], [3.933, 3.495, 22.409], [5.622, 4.903, 20.6], [7.436, 7.28, 23.811], [0.439, 8.751, 22.415], [0.441, 6.028, 22.222], [7.429, 3.5, 22.415], [0.478, 1.176, 20.076], [0.439, 7.284, 23.805], [2.188, 9.868, 22.708], [3.94, 6.024, 22.226], [3.869, 4.896, 16.24], [7.713, 5.084, 18.378], [5.9, 7.345, 19.849], [7.432, 2.034, 23.806], [9.191, 8.43, 24.237], [3.628, 5.195, 18.304], [7.636, 9.616, 15.323], [4.854, 7.87, 14.485], [3.682, 2.729, 17.613], [1.872, 1.958, 14.251], [7.587, 4.659, 15.378], [7.2, 9.068, 10.861], [5.102, 5.728, 12.109], [6.079, 8.258, 13.302], [0.434, 5.01, 14.288], [5.666, 9.081, 18.289], [5.58, 0.926, 16.779], [8.406, 8.245, 15.999], [6.449, 4.109, 13.236], [3.472, 7.751, 13.284], [3.4, 0.649, 16.186], [5.053, 8.782, 15.985], [0.452, 5.002, 18.637], [0.436, 2.426, 18.285], [10.258, 0.676, 14.844], [0.493, 7.788, 18.793], [9.489, 0.963, 16.863], [0.236, 1.32, 12.29], [2.089, 8.972, 16.788], [8.38, 6.799, 14.926]]}, "notes_on_the_results": {"known_limit": "Where our DFT code holds a lanthanide's 4f shell in the core, it uses pslibrary's PAW files with an added f projector. That projector was set by agreement with VASP, so a repeat in VASP isn't wholly independent. "}, "run_times": ["melt and quench of 2 cells with the learned potential PET-MAD, 64 runs (167 atoms): 3,159 to 6,174 s each on 4 vCPUs (AMD EPYC).", "r²SCAN relaxation in our DFT code, 128 runs (167 atoms): 173 to 892 s each on 16 vCPUs (AMD EPYC, Intel Xeon).", "HSE06 single point in our DFT code, 4 runs (167 atoms): 528 to 905 s each on 16 vCPUs (AMD EPYC)."]}